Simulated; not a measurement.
{"material": "amorphous SiO₂/largely crystalline HfO₂ with an oxide layer of Li", "family": "dipole layers between amorphous silica and largely crystalline hafnia", "design": {"dopant": "Li", "codopant": null, "share": 50}, "added_cations_1e14_per_cm2": {"Li": 7.26}, "method": "Learned potentials made this structure. NEP89 quenched the two films, and PET-MAD relaxed them, and then, with every mass set to 25 u, melted the middle of the stack at 5000 K, held it at 3200 K for 4.5 ps, cooled it to 1400 K in 9 ps and then to 100 K, and relaxed it. r²SCAN at 500 eV (PAW, Γ point, dipole correction) then relaxed it for up to 12 steps, towards 0.12 eV/Å. Atoms tagged 0 stayed where the potentials put them, and those tagged 2 moved as one body. The undoped stacks' and crystalline oxides' values were calculated beforehand in the DFT code, with the same PAW files. A threshold shift is the vacuum step of a blank, which is the same stack with a layer of HfO₂, less this stack's.", "check_against_measurements": "This method missed its check: for six elements, differences between mean shifts were 0.32 V off, where 0.25 was allowed and predicting no change gives 0.44. That supports a large change's direction, and not its size. The other quantities are unchecked. No measured shift was compared for Li.", "limits": "There is no silicon channel, gate metal or fixed charge, and the layer was put at the interface by hand. The potentials have no explicit long-range electrostatics. PET-MAD's energies favour large dipoles more than r²SCAN's do, so it probably exaggerates differences between layers. The slab's free faces can set its gap. The melt's height is fixed by an assumed volume for each oxide, which the added thickness mostly repeats.", "note": "This is one small glass. Its step scatters from glass to glass by 0.6 to 1.2 V, depending on the layer, so only the mean of many is a prediction. A state's shares are as the DFT code divides it among the atoms, and another division would give other shares.", "zero_of_the_shifts": "The blank only adds HfO₂ to HfO₂, which should shift nothing, yet its vacuum step lies 0.26 ± 0.05 V from that of the stack with no layer, for an unknown cause. So the zero of these shifts is unsure by about that much, and those from the blank were mostly more negative than the measured ones.", "threshold_shift_of_all_cells_V": {"mean": -0.852, "standard_error": 0.079, "cells": 126, "mean_from_the_stack_with_no_layer": -0.586}, "r2SCAN": {"vacuum_step_hafnia_less_silica_eV": -0.987, "slab_gap_eV": 4.469, "highest_filled_state_shares": {"O": 0.93, "Si": 0.03, "Hf": 0.02, "Li": 0.02}, "lowest_empty_state_shares": {"O": 0.39, "Si": 0.0, "Hf": 0.61, "Li": 0.0}, "threshold_shift_V": 0.021, "largest_force_left_eV_per_angstrom": 0.474, "dopants": {"Li": {"effective_coordination_number": 3.29, "oxygen_bond_angstrom": 1.98, "share_of_its_oxygens_on_Si": 0.44, "share_of_its_oxygens_on_Hf": 0.72}}, "Si_O_Si_bridges": 43, "oxygens_on_one_Si": 10, "O_O_bonds": 0}, "HSE06_on_that_structure": {"vacuum_step_hafnia_less_silica_eV": -1.067, "slab_gap_eV": 5.584}, "structure_from_the_learned_potentials": {"cell_angstrom": [10.5, 10.5, 27.0], "elements": "O Si Si Si O O O Si O O O O O O O Si O O Si Si O O Si O O Si O O Si O Si O Si O Si O O O Si O O O O O Si Si O O O Si O O O O Si O O Si O O O O O Si O Si O Si Si Si O O O O Hf O O O Hf Hf O Hf O Hf Hf O O Hf O O O O Hf O O O O Hf Hf O O O Hf O O Hf O O O O Hf O Hf Hf O O Hf Hf Hf O O O O O O O O O Hf O O Hf Hf Hf Hf O O O O Hf O O O O O Li Li Li Li Li O Li O Li O Li", "tags": "000101011001010100111011011100010111100000010000100101010111101011000101121212111112222212121112122222221121222112121211212212111121221211222111111111111111", "positions_angstrom": [[7.743, 0.365, 5.478], [9.655, 6.299, 8.097], [7.18, 1.645, 6.353], [8.903, 6.864, 11.11], [1.966, 5.513, 5.68], [2.758, 3.923, 9.613], [10.245, 7.582, 7.312], [2.413, 9.401, 10.218], [2.003, 0.396, 10.738], [6.762, 8.245, 5.284], [7.498, 1.3, 7.931], [9.886, 0.311, 10.418], [8.402, 5.485, 7.446], [4.903, 10.399, 12.526], [0.429, 5.288, 8.018], [5.042, 2.341, 14.699], [3.124, 0.401, 6.705], [3.268, 7.054, 7.442], [2.037, 8.458, 12.885], [2.158, 3.542, 11.077], [7.445, 6.139, 11.021], [9.973, 4.476, 5.727], [5.833, 6.489, 11.049], [5.945, 8.053, 11.588], [5.882, 6.712, 7.271], [0.775, 5.644, 12.851], [8.851, 8.472, 11.521], [7.374, 9.983, 9.956], [1.796, 0.036, 7.574], [5.55, 1.588, 6.154], [4.544, 6.226, 8.029], [1.593, 8.463, 11.276], [3.195, 3.532, 8.121], [9.476, 6.759, 9.619], [7.666, 1.402, 13.435], [8.748, 2.544, 13.29], [0.819, 4.522, 14.025], [1.057, 1.199, 8.469], [6.973, 10.341, 8.48], [4.412, 6.795, 5.144], [4.245, 4.676, 7.647], [9.366, 8.758, 5.292], [4.045, 2.17, 8.23], [3.142, 2.663, 11.963], [7.913, 9.271, 5.873], [8.308, 4.665, 6.049], [7.144, 5.593, 5.245], [2.264, 9.379, 8.62], [7.673, 0.32, 14.632], [2.872, 6.86, 5.865], [5.365, 10.351, 8.122], [4.996, 6.367, 9.634], [7.734, 9.245, 7.522], [3.971, 9.115, 10.404], [6.051, 6.814, 5.659], [7.874, 0.293, 12.221], [7.751, 3.126, 6.023], [8.596, 10.031, 11.015], [1.865, 9.86, 13.67], [3.662, 8.125, 12.867], [1.307, 7.105, 13.475], [1.903, 3.441, 7.109], [9.758, 6.014, 12.233], [0.908, 4.65, 6.586], [1.667, 5.009, 11.66], [4.657, 9.002, 11.861], [0.64, 10.018, 6.603], [0.274, 8.526, 6.112], [4.538, 0.976, 7.272], [0.731, 1.199, 10.081], [1.712, 7.989, 5.474], [6.964, 4.605, 14.539], [3.386, 6.114, 15.365], [2.127, 5.813, 20.034], [10.031, 2.352, 17.658], [10.1, 2.318, 19.828], [8.556, 2.429, 16.19], [2.128, 9.314, 20.037], [7.326, 4.144, 16.553], [4.52, 5.636, 17.806], [5.955, 2.283, 16.074], [10.11, 5.635, 17.747], [0.838, 0.684, 18.163], [3.594, 9.312, 21.435], [6.258, 0.57, 20.333], [7.373, 2.321, 20.035], [4.846, 5.819, 19.851], [6.258, 7.568, 20.333], [6.106, 2.099, 13.432], [4.889, 0.566, 21.807], [3.351, 4.095, 17.328], [7.704, 4.07, 21.852], [10.138, 9.501, 17.736], [6.045, 4.142, 18.188], [1.287, 2.327, 15.926], [7.371, 9.319, 20.038], [0.954, 9.305, 16.21], [3.594, 2.312, 21.435], [8.85, 2.318, 21.416], [10.143, 7.568, 21.782], [7.702, 0.571, 21.85], [10.099, 5.817, 19.828], [3.593, 5.813, 21.433], [4.845, 9.318, 19.852], [0.531, 7.57, 18.105], [2.34, 0.343, 15.765], [2.446, 7.562, 21.851], [8.836, 4.05, 17.979], [2.446, 4.063, 21.851], [4.889, 7.564, 21.808], [1.014, 0.563, 20.316], [5.836, 5.812, 16.344], [2.121, 7.539, 16.389], [1.014, 4.063, 20.313], [3.438, 0.624, 17.42], [2.445, 0.562, 21.856], [5.313, 5.706, 14.265], [8.85, 5.817, 21.415], [2.306, 4.259, 15.584], [3.384, 7.425, 17.893], [10.144, 4.064, 21.784], [8.494, 9.002, 16.695], [10.141, 0.568, 21.783], [4.889, 4.066, 21.809], [6.015, 7.66, 18.152], [4.846, 2.32, 19.852], [6.044, 0.477, 18.218], [5.977, 9.489, 16.206], [4.625, 9.462, 17.7], [3.457, 9.054, 15.888], [2.128, 2.312, 20.037], [7.034, 7.624, 16.373], [1.013, 7.564, 20.313], [8.85, 9.317, 21.415], [7.366, 0.568, 16.601], [7.373, 5.818, 20.036], [1.054, 5.744, 16.325], [0.808, 3.949, 18.217], [7.704, 7.567, 21.85], [6.258, 4.068, 20.334], [10.099, 9.318, 19.828], [3.825, 1.252, 14.681], [8.87, 0.648, 17.945], [5.218, 5.615, 12.25], [4.241, 3.789, 14.614], [8.081, 4.252, 13.095], [4.857, 1.781, 11.93], [4.861, 9.231, 14.599], [10.237, 2.871, 14.319], [2.884, 0.869, 12.731], [0.754, 2.663, 10.738], [7.206, 8.919, 13.253], [6.32, 7.524, 14.446], [5.11, 2.235, 17.925], [8.457, 6.11, 16.618], [2.556, 2.341, 18.092]]}, "structure_after_r2SCAN": {"cell_angstrom": [10.5, 10.5, 27.0], "elements": "O Si Si Si O O O Si O O O O O O O Si O O Si Si O O Si O O Si O O Si O Si O Si O Si O O O Si O O O O O Si Si O O O Si O O O O Si O O Si O O O O O Si O Si O Si Si Si O O O O Hf O O O Hf Hf O Hf O Hf Hf O O Hf O O O O Hf O O O O Hf Hf O O O Hf O O Hf O O O O Hf O Hf Hf O O Hf Hf Hf O O O O O O O O O Hf O O Hf Hf Hf Hf O O O O Hf O O O O O Li Li Li Li Li O Li O Li O Li", "tags": "000101011001010100111011011100010111100000010000100101010111101011000101121212111112222212121112122222221121222112121211212212111121221211222111111111111111", "positions_angstrom": [[7.743, 0.365, 5.478], [9.655, 6.299, 8.097], [7.18, 1.645, 6.353], [8.804, 6.933, 11.07], [1.966, 5.513, 5.68], [2.716, 3.881, 9.616], [10.245, 7.582, 7.312], [2.357, 9.486, 10.234], [1.688, 0.377, 10.767], [6.762, 8.245, 5.284], [7.498, 1.3, 7.931], [9.661, 0.386, 10.27], [8.402, 5.485, 7.446], [5.194, 10.162, 12.885], [0.429, 5.288, 8.018], [4.817, 2.52, 14.663], [3.124, 0.401, 6.705], [3.268, 7.054, 7.442], [1.968, 8.415, 12.776], [1.974, 3.539, 11.023], [7.365, 6.169, 10.977], [9.973, 4.476, 5.727], [5.752, 6.495, 11.015], [5.797, 8.062, 11.408], [5.882, 6.712, 7.271], [0.617, 5.67, 12.782], [8.79, 8.539, 11.461], [7.22, 9.983, 9.979], [1.796, 0.036, 7.574], [5.55, 1.588, 6.154], [4.544, 6.226, 8.029], [1.632, 8.361, 11.143], [3.195, 3.532, 8.121], [9.421, 6.782, 9.598], [7.432, 1.593, 13.33], [8.422, 2.805, 13.146], [0.622, 4.597, 13.998], [1.057, 1.199, 8.469], [6.973, 10.341, 8.48], [4.412, 6.795, 5.144], [4.245, 4.676, 7.647], [9.366, 8.758, 5.292], [4.045, 2.17, 8.23], [2.819, 2.603, 11.995], [7.913, 9.271, 5.873], [8.308, 4.665, 6.049], [7.144, 5.593, 5.245], [2.264, 9.379, 8.62], [7.507, 0.566, 14.576], [2.872, 6.86, 5.865], [5.365, 10.351, 8.122], [4.913, 6.336, 9.618], [7.734, 9.245, 7.522], [3.891, 9.609, 10.676], [6.051, 6.814, 5.659], [7.809, 0.454, 12.183], [7.751, 3.126, 6.023], [8.453, 10.086, 11.012], [1.734, 9.818, 13.495], [3.592, 8.058, 12.836], [1.208, 7.098, 13.377], [1.903, 3.441, 7.109], [9.627, 6.075, 12.19], [0.908, 4.65, 6.586], [1.501, 5.005, 11.599], [4.644, 9.012, 11.983], [0.64, 10.018, 6.603], [0.274, 8.526, 6.112], [4.538, 0.976, 7.272], [0.53, 1.228, 10.004], [1.712, 7.989, 5.474], [6.73, 4.779, 14.519], [3.22, 6.332, 15.375], [1.902, 6.053, 19.982], [9.836, 2.601, 17.597], [9.875, 2.558, 19.776], [8.426, 2.7, 16.085], [1.902, 9.553, 19.985], [7.121, 4.392, 16.514], [4.301, 5.864, 17.749], [5.765, 2.478, 16.017], [9.91, 5.874, 17.692], [0.656, 0.904, 18.078], [3.368, 9.552, 21.383], [6.032, 0.809, 20.281], [7.148, 2.56, 19.983], [4.62, 6.058, 19.798], [6.032, 7.807, 20.281], [5.827, 2.218, 13.359], [4.663, 0.806, 21.755], [3.148, 4.313, 17.305], [7.478, 4.309, 21.799], [9.921, 9.733, 17.676], [5.827, 4.365, 18.137], [1.134, 2.569, 15.973], [7.145, 9.559, 19.986], [0.74, 9.562, 16.153], [3.368, 2.552, 21.383], [8.625, 2.557, 21.363], [9.917, 7.808, 21.73], [7.477, 0.81, 21.798], [9.873, 6.056, 19.776], [3.367, 6.052, 21.38], [4.62, 9.558, 19.8], [0.318, 7.811, 18.047], [2.132, 0.635, 15.963], [2.22, 7.802, 21.799], [8.634, 4.281, 17.931], [2.22, 4.302, 21.798], [4.663, 7.804, 21.756], [0.788, 0.802, 20.264], [5.644, 6.044, 16.315], [1.92, 7.78, 16.35], [0.788, 4.302, 20.261], [3.284, 0.912, 17.504], [2.22, 0.802, 21.804], [5.121, 5.941, 14.237], [8.625, 6.056, 21.363], [2.109, 4.472, 15.549], [3.15, 7.626, 17.868], [9.918, 4.304, 21.732], [8.286, 9.24, 16.645], [9.915, 0.807, 21.731], [4.663, 4.306, 21.757], [5.798, 7.916, 18.097], [4.621, 2.559, 19.8], [5.868, 0.697, 18.164], [5.785, 9.718, 16.121], [4.475, 9.67, 17.664], [3.242, 9.336, 15.958], [1.903, 2.551, 19.985], [6.843, 7.842, 16.307], [0.787, 7.803, 20.261], [8.624, 9.557, 21.363], [7.168, 0.796, 16.537], [7.147, 6.058, 19.984], [0.847, 5.981, 16.259], [0.603, 4.201, 18.17], [7.478, 7.807, 21.798], [6.032, 4.308, 20.282], [9.873, 9.557, 19.776], [3.648, 1.362, 14.72], [8.679, 0.905, 17.871], [5.166, 5.63, 12.232], [4.001, 3.957, 14.587], [7.594, 4.442, 12.889], [4.478, 1.574, 12.079], [4.479, 9.931, 14.607], [9.74, 3.191, 14.361], [1.992, 1.0, 12.602], [0.56, 2.71, 10.616], [6.855, 9.427, 13.592], [6.236, 7.649, 14.395], [4.885, 2.445, 17.872], [8.257, 6.336, 16.576], [2.358, 2.669, 18.097]]}, "run_times": ["melt and quench of 2 cells with the learned potential PET-MAD, 64 runs (156 atoms): 1,979 to 5,468 s each on 4 vCPUs (AMD EPYC, Intel Xeon).", "r²SCAN relaxation, 126 runs (156 atoms): 79 to 797 s each on 16 vCPUs (AMD EPYC, Intel Xeon).", "HSE06 single point, 4 runs (156 atoms): 360 to 636 s each on 16 vCPUs (AMD EPYC, Intel Xeon)."]}